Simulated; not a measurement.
{"formula": "Tl2MgNpS4", "space_group": "P2/m", "property": "band gap", "method": {"name": "HSE06, without phonons or spin–orbit coupling", "program": "dft", "known_error": "We have no test on such magnets, and in our tests on four magnetic dioxides of actinides HSE06 missed the measured gap by 0.3 eV on average."}, "notes": ["Whether the gap is direct is judged in the zone of the magnetic cell, which is twice as large as the crystal's primitive cell and folds its bands.", "HSE06 with spin–orbit coupling isn't set up here for magnets.", "Spin–orbit coupling, which is left out, splits a partly filled f shell, and may change this gap markedly.", "The remaining notes are on the crystal's structure and ground state.", "A partly filled 5f shell has several states in r²SCAN, and a calculation can end in one that is up to 0.1 eV per atom above the lowest, with another gap and another ranking of the magnetic orders.", "The ground state's moments on neptunium are the spins alone, without the orbital moments that spin–orbit coupling brings. The real moments on neptunium, and their order, may be quite different, or they may vanish.", "r²SCAN puts the filled 5f levels of neptunium too high and the empty ones too low, so the real gap may be much wider than r²SCAN's.", "r²SCAN+rVV10 can choose the wrong magnetic order, or give one to a crystal that really has none."], "values": {"band_gap_eV": 1.7, "gap_type": "indirect", "least_direct_gap_eV": 2.0, "band_gap_with_spin_orbit_eV": null}, "structure": {"cell": {"a": 6.636, "b": 3.964, "c": 7.799, "beta": 106.96}, "sites": [["Tl", "1a", 0, 0, 0], ["Tl", "1e", 0.5, 0.5, 0], ["Mg", "1f", 0, 0.5, 0.5], ["Np", "1g", 0.5, 0, 0.5], ["S", "2m", 0.2287, 0, 0.691], ["S", "2n", 0.2628, 0.5, 0.3011]], "relaxed_in": "r²SCAN+rVV10", "starting_structure": "a calculated one from the Alexandria database"}, "ground_state": {"method": "r²SCAN+rVV10", "program": "dft", "energy_above_hull_meV_per_atom": 31, "band_gap_eV": 0.96, "band_gap_with_spin_orbit_eV": 0.86, "magnetic_order": "antiferromagnetic"}, "run_times": {"this_property": ["HSE06 single point with band energies, 2 runs (16 atoms, 24 k-points, bands at 7 k-points, spin-polarised): 12 min each on 16 vCPUs (Intel Xeon).", "PBEsol+U single point, 2 runs (16 atoms, 8 k-points, spin-polarised): 22 s to 1.9 min each on 4 vCPUs (Intel Xeon).", "PBEsol+U search for the lowest filling of the orbitals (16 atoms, 8 k-points, spin-polarised, light settings): 1.8 min on 4 vCPUs (Intel Xeon).", "Together these used 6.6 vCPU-hours."]}}